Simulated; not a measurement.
{"formula": "MnPd3Au12", "space_group": "P4/mmm", "property": "Bader charges", "method": {"name": "r²SCAN, with Bader's analysis of the density", "program": "our DFT code", "known_error": "In our tests on over 100 crystals, our DFT code's and VASP's mean charges of an element differed by 0.01 e in the median, and by about 0.3 e at most, in perchlorates, where our DFT code's match a calculation with all the electrons."}, "notes": ["Sites are numbered by element in the order of the structure's list, and are given only where an element's atoms differ by 0.05 e or more.", "A Bader charge is not an oxidation state: in a salt it's usually smaller, and in an alloy it also counts how the atoms share the space.", "Our own script averages the atoms' charges, and gives any maximum of the density on a bond between two like atoms of a non-metal or metalloid to those atoms.", "Electrons between the atoms, as in an electride, count as an atom's unless the density has a maximum there.", "The values leave out spin–orbit coupling.", "The remaining notes are on the crystal's structure and ground state.", "r²SCAN can give a metal moments that are too large, or that the real one lacks, and can choose the wrong order."], "caution": "The crystal's structure or ground state is in some doubt; see the notes after the results.", "structure": {"cell": {"a": 4.082, "c": 16.204}, "sites": [["Mn", "1a", 0, 0, 0], ["Pd", "1b", 0, 0, 0.5], ["Pd", "2g", 0, 0, 0.2505], ["Au", "1c", 0.5, 0.5, 0], ["Au", "1d", 0.5, 0.5, 0.5], ["Au", "2h", 0.5, 0.5, 0.2504], ["Au", "4i", 0, 0.5, 0.1245], ["Au", "4i", 0, 0.5, 0.3753]], "relaxed_in": "r²SCAN", "starting_structure": "a calculated one from the Alexandria database"}, "values": {"mean_charges_e": {"Mn": 1.11, "Pd": 0.07, "Au": -0.11}, "charges_of_unlike_sites_e": {"Au1": -0.31, "Au2": -0.03, "Au3": -0.04, "Au4": -0.19, "Au5": -0.03}, "mean_basin_volumes_Å3": {"Mn": 11.0, "Pd": 15.4, "Au": 17.7}}, "ground_state": {"method": "r²SCAN", "program": "our DFT code", "energy_above_hull_meV_per_atom": 21, "magnetic_order": "antiferromagnetic", "kind_of_order_is_decided_in_this_method": false}, "notes_on_the_results": {"notes": ["The remaining notes are on the crystal's structure and ground state.", "The magnetic order is undecided, since the lowest states are too close to rank with confidence."]}, "run_times": {"this_property": ["Our DFT code, r²SCAN single point with Bader charges (64 atoms, 192 k-points, spin-polarised): 23 min on 32 vCPUs (Intel Xeon)."]}}